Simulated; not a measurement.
{"formula": "NaU2O2Br6", "space_group": "Immm", "property": "Bader charges", "method": {"name": "r²SCAN+rVV10, with Bader's analysis of the density", "program": "our DFT code", "known_error": "In our tests on over 100 crystals, our DFT code's and VASP's mean charges of an element differed by 0.01 e in the median, and by about 0.3 e at most, in perchlorates, where our DFT code's match a calculation with all the electrons."}, "notes": ["Sites are numbered by element in the order of the structure's list, and are given only where an element's atoms differ by 0.05 e or more.", "A Bader charge is not an oxidation state: in a salt it's usually smaller, and in an alloy it also counts how the atoms share the space.", "Our own script averages the atoms' charges, and gives any maximum of the density on a bond between two like atoms of a non-metal or metalloid to those atoms.", "The values leave out spin–orbit coupling.", "The remaining notes are on the crystal's structure and ground state.", "A partly filled 5f shell has several states in r²SCAN, and a calculation can end in one that is up to 0.1 eV per atom above the lowest, with another gap and another ranking of the magnetic orders.", "The ground state's moments on uranium are the spins alone, without the orbital moments that spin–orbit coupling brings. The real moments on uranium, and their order, may be quite different, or they may vanish.", "r²SCAN puts the filled 5f levels of uranium too high and the empty ones too low, so the real gap may be much wider than r²SCAN's, as it was by 1.5 to 2 eV in our tests of three dioxides.", "r²SCAN+rVV10 can choose the wrong magnetic order, or give one to a crystal that really has none."], "values": {"mean_charges_e": {"Na": 0.91, "U": 2.49, "O": -1.12, "Br": -0.61}, "charges_of_unlike_sites_e": {"Br1": -0.57, "Br2": -0.63}, "mean_basin_volumes_Å3": {"Na": 11.5, "U": 18.5, "O": 16.7, "Br": 39.1}}, "structure": {"cell": {"a": 4.107, "b": 11.948, "c": 12.91}, "sites": [["Na", "2a", 0, 0, 0], ["U", "4h", 0, 0.1812, 0.5], ["O", "4g", 0, 0.3218, 0], ["Br", "4i", 0, 0, 0.3546], ["Br", "8l", 0, 0.3485, 0.3546]], "relaxed_in": "r²SCAN+rVV10", "starting_structure": "a calculated one, made by putting other elements into a structure from the Materials Project or the Crystallography Open Database and relaxing it with the learned potential PET-OMat"}, "ground_state": {"method": "r²SCAN+rVV10", "program": "our DFT code", "energy_above_hull_meV_per_atom": 23, "magnetic_order": "antiferromagnetic"}, "run_times": {"this_property": ["Our DFT code, r²SCAN+rVV10 single point with Bader charges (22 atoms, 90 k-points, spin-polarised): 36 s on 16 vCPUs (AMD EPYC)."]}}